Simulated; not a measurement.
{"material": "amorphous Ti₆₉Al₂₅B₆", "nominal_atomic_percent": {"Al": 25.0, "B": 6.0, "Ti": 69.0}, "how_its_cells_were_made": "The learned potential PET-MAD-S 1.6 cooled 6 melts of about 100 atoms (starting temperature 2900 to 3100 K) at 79 to 250 K/ps, with its pressure corrected to DFT's, to 45% of their starting temperature, and then to 300 K in a few ps. VASP, in r²SCAN at one k-point, without spin, then relaxed each glass's atoms and volume at 0 K. So fast a quench leaves more disorder than a real glass has, and the composition may really crystallise or unmix.", "cell": "Number 4 of 6. One cell's values scatter about the glass's.", "atoms_in_the_cell": {"Al": 26, "B": 6, "Ti": 71}, "structure": {"method": "A learned potential's quench, relaxed in r²SCAN by VASP.", "cubic_cell_side_angstrom": 11.866, "positions_angstrom": {"Al": [[3.63, 11.84, 2.13], [7.32, 1.59, 4.7], [2.27, 4.68, 1.1], [9.23, 6.29, 2.84], [7.14, 10.94, 5.65], [0.55, 9.77, 4.29], [1.61, 8.56, 0.0], [7.93, 3.65, 5.94], [1.27, 7.57, 8.21], [8.13, 8.21, 6.66], [2.11, 6.25, 10.71], [2.33, 11.67, 5.97], [4.38, 7.62, 3.34], [5.06, 10.77, 10.11], [4.9, 3.87, 7.6], [6.54, 11.67, 0.54], [5.11, 6.29, 10.14], [3.25, 8.91, 7.07], [9.23, 5.65, 6.96], [11.38, 0.63, 5.97], [10.88, 9.42, 0.21], [5.57, 8.24, 8.33], [10.8, 8.38, 2.55], [9.45, 1.32, 1.2], [6.9, 5.42, 0.23], [9.95, 10.42, 8.07]], "B": [[7.31, 10.47, 10.71], [2.87, 3.41, 8.23], [8.38, 4.4, 10.76], [11.36, 2.32, 0.67], [11.63, 3.03, 9.16], [11.65, 1.16, 1.93]], "Ti": [[9.2, 11.61, 10.63], [6.0, 3.69, 10.06], [11.26, 0.75, 8.77], [10.1, 4.37, 4.51], [3.24, 2.57, 3.31], [8.14, 3.42, 8.65], [4.79, 0.26, 4.57], [3.39, 3.94, 10.38], [1.94, 7.39, 5.32], [1.28, 2.06, 7.38], [9.83, 4.24, 0.84], [0.15, 5.96, 3.71], [0.24, 9.87, 9.75], [1.18, 10.65, 1.69], [7.12, 6.19, 4.65], [10.28, 5.0, 9.57], [8.07, 11.64, 3.04], [8.26, 9.7, 1.04], [7.84, 3.75, 2.93], [1.62, 1.91, 10.07], [3.3, 8.7, 9.88], [4.21, 1.46, 8.93], [4.11, 6.73, 0.79], [5.82, 1.73, 2.45], [6.44, 8.38, 11.23], [10.04, 1.74, 3.84], [1.11, 0.65, 3.69], [9.91, 2.42, 10.57], [3.24, 9.81, 4.29], [4.53, 6.1, 5.68], [11.45, 7.26, 10.37], [1.77, 7.94, 2.63], [7.34, 10.35, 8.42], [5.4, 5.16, 2.79], [5.64, 8.71, 5.53], [4.77, 3.79, 0.9], [0.57, 9.92, 6.97], [11.67, 0.25, 11.62], [4.8, 11.05, 7.26], [11.86, 5.62, 6.44], [2.68, 5.29, 3.61], [9.85, 10.4, 5.37], [9.09, 7.09, 0.19], [5.87, 10.05, 2.9], [4.1, 9.44, 0.83], [3.46, 6.1, 8.15], [0.63, 3.14, 4.97], [6.91, 0.91, 9.75], [7.92, 6.42, 9.45], [2.53, 11.3, 11.28], [1.94, 1.86, 0.95], [3.7, 2.03, 6.21], [10.59, 11.1, 2.61], [8.77, 0.94, 7.09], [10.57, 3.13, 7.17], [7.36, 2.64, 0.18], [9.01, 8.88, 10.19], [10.51, 7.83, 7.93], [6.26, 1.62, 7.15], [2.52, 4.52, 6.2], [0.22, 3.43, 2.48], [2.25, 11.34, 8.67], [0.32, 3.98, 11.28], [4.58, 1.56, 11.58], [6.57, 5.83, 7.31], [6.76, 7.4, 2.08], [8.27, 8.87, 3.82], [10.55, 7.62, 5.19], [5.4, 3.54, 4.8], [0.09, 6.34, 0.97], [1.08, 4.71, 8.72]]}}, "density": {"method": "The volume that VASP's r²SCAN gave after the learned potential's quench.", "known_error": "Against 31 measured amorphous metals it was 3% high on average, and its root-mean-square error in a change was 9%.", "g_per_cm3": 4.14}, "resistivity": {"method": "Calculated by the Kubo–Greenwood formula, in r²SCAN without spin, by our plane-wave PAW DFT code, at 500 eV on a shifted 3×3×3 mesh. The formula's delta function is broadened to a half-width of 0.1 eV at 1/e of its height. The conductivity is averaged over the axes. The structure is VASP's relaxed one, with no thermal motion, so the temperature enters only by the Fermi function. Spin–orbit coupling, localisation beyond the cell, and a real sample's impurities, voids and surfaces are left out.", "known_error": "It narrowly missed our bar on 93 measured amorphous metals with under 40% of Mn, Fe and Co. It was about 10% low on average, and the root-mean-square error of the logarithm was 26% (32% among films), against 53% for one constant. By a split made afterwards, the 71 that are based on transition metals give 21% against 28%, with 83% of clearly different pairs in the right order, where our bar is 85%. All ten that measure over 300 µΩ cm came out at 0.4 to 0.7 of that. Only one of the 93 held nitrogen, and none was a boride or phosphide of an early transition metal.", "cautions": ["Some of these results are doubtful; see the notes after them."], "at_300_k_microohm_cm": 202.0, "at_other_broadenings_microohm_cm": {"0.05 eV": 211.0, "0.2 eV": 192.0, "0.4 eV": 185.0}, "notes_on_the_results": {"cautions": ["In this cell, Bragg reflections are stronger than in most of our glasses, and such partial order can lower the resistivity.", "In this cell, the program found no broadening at which the conductivity is level at 300 K.", "The ten checked alloys that were calculated at over 200 µΩ cm came out at 0.5 to 1.4 of their measured values, and mostly too low."]}}, "density_of_states": {"method": "Our sums over the same levels, in r²SCAN without spin, by our plane-wave PAW DFT code, each broadened by exp(−x²/s²) with s = 0.15 eV, and counting both spins.", "known_error": "It wasn't checked against measurements. A measured Sommerfeld coefficient is larger than the bare one, by the electrons' coupling to vibrations and spins.", "at_the_fermi_level_per_ev_and_atom": 0.97}, "run_times": ["r²SCAN ground state and Kubo–Greenwood sums in our DFT code (103 atoms): 198 s on 16 vCPUs (AMD EPYC)."]}